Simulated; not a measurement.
{"formula": "NiBr2", "space_group": "R-3m", "property": "lattice thermal conductivity", "of": {"temperature_K": 300}, "method": {"name": "the phonons' Boltzmann equation with three-phonon, four-phonon and isotope scattering but none by spins, and wave-like tunnelling between branches, on forces from r²SCAN+U+rVV10", "program": "The DFT code, phono3py 4.13 and FourPhonon 1.3, with our own scripts for the force constants", "known_error": "In our test of r²SCAN+rVV10 near 300 K on 14 crystals of layers or chains, and none of molecules, it was typically a factor of 1.4 from the measured value, and mostly too high. None of those was a metal or a magnet, or held hydrogen."}, "notes": ["The conductivity is a mean over directions, for the perfect lattice as it is at 0 K, whether or not that survives to this temperature.", "The force constants were fitted to the forces in 92 randomly displaced supercells, with Born charges found by perturbation theory with PBEsol+U, on the crystal as relaxed in that, with a U of 6.2 eV on Ni.", "Across weak bonds the value is the least sure: in three layered crystals, other random supercells moved it by 11 to 24%, and the ratio of the best direction to the worst by up to 37%.", "The forces are those of the antiferromagnetic state that was calculated, at 0 K. Heat that the spins carry is left out, and so is their scattering of phonons. That scattering would lower the lattice's part, above all where the spins are disordered. In our test at 300 K, MnF₂, MnO and MnTe, and NiO and Fe₂O₃ with a U, came out at 0.7 to 1.4 times their measured conductivities, but Cr₂O₃ at 3.4 times.", "The strongest bonds set the cubic forces' share, which says little of a loosely held atom.", "The carriers' medians are weighted by the heat that each mode carries, and that of the free path needn't be the product of the other two. These medians follow whichever modes still carry the heat, so more scattering can raise them.", "The carriers' speed along a direction is only its part that way, and the figures that name no direction are of the mean.", "Branches are counted from the lowest at each wavevector.", "The phonons' mesh has 6,615 wavevectors, and a listed mode's share of the heat is that of all its equivalent wavevectors together. The modes nearest Γ also stand for the longer waves that the mesh misses, so their shares, and those of the lowest frequencies, depend on the mesh.", "Tunnelling between branches is in the conductivity, and is left out of the shares of the heat and of the medians.", "The grains' walls are taken to scatter every phonon. The values by axis within one grain include tunnelling.", "The heat capacity and the diffusivity too are the vibrations' alone.", "Wavevectors q are in the reciprocal axes of the conventional cell.", "The remaining notes are on the crystal's structure and ground state.", "In our tests on five chlorides and bromides, the gap in r²SCAN with a U was up to 1.5 eV too narrow.", "r²SCAN+U+rVV10 can choose the wrong magnetic order, or give one to a crystal that really has none."], "caution": "Some of these results are doubtful; see the notes after them.", "values": {"conductivity_W_per_m_K": 7.1, "conductivity_by_axis_W_per_m_K": {"a": 10, "b": 10, "c": 1.1}, "isotopically_pure_conductivity_W_per_m_K": 7.2, "conductivity_in_100_nm_grains_W_per_m_K": 5.4, "conductivity_by_axis_within_one_100_nm_grain_W_per_m_K": {"a": 7.7, "b": 7.7, "c": 0.64}, "frequency_below_which_heat_is_carried_in_100_nm_grains_cm-1": {"50%": 75, "90%": 121}, "percent_of_heat_by_the_lowest_three_branches_in_100_nm_grains": 88, "lattice_thermal_diffusivity_mm2_per_s": 4.2, "isochoric_heat_capacity_MJ_per_m3_K": 1.68, "heat_carriers": {"median_free_path_nm": 21, "median_speed_km_per_s": 2.2, "median_lifetime_ps": 8.9, "percent_of_heat_capacity_that_carries_half_the_heat": 6.4}, "heat_carriers_along_the_best_direction": {"median_speed_km_per_s": 1.8, "median_lifetime_ps": 8.8, "percent_of_heat_capacity_that_carries_half_the_heat": 4.3}, "heat_carriers_along_the_worst_direction": {"median_speed_km_per_s": 1.2, "median_lifetime_ps": 27, "percent_of_heat_capacity_that_carries_half_the_heat": 0.22}, "frequency_below_which_heat_is_carried_cm-1": {"50%": 69, "90%": 116}, "percent_of_heat_by_frequency_cm-1": {"0 to 20": 6, "20 to 40": 18, "40 to 60": 16, "60 to 80": 22, "80 to 100": 19, "100 to 120": 11, "120 to 140": 5, "over 140": 4}, "percent_of_heat_by_branch": {"1": 27, "2": 30, "3": 33, "4": 3, "5": 3, "6": 0, "7 to 9": 3}, "modes_that_carry_the_most_heat": [{"branch": 3, "at": "q = (1/21, 0, 0)", "equivalent_wavevectors": 6, "frequency_cm-1": 21, "speed_km_per_s": 4.2, "lifetime_ps": 60, "percent_of_heat": 1.7}, {"branch": 3, "at": "q = (0, 1/21, 1/5)", "equivalent_wavevectors": 6, "frequency_cm-1": 22, "speed_km_per_s": 4.1, "lifetime_ps": 57, "percent_of_heat": 1.2}, {"branch": 3, "at": "q = (1/21, 0, 1/5)", "equivalent_wavevectors": 6, "frequency_cm-1": 21, "speed_km_per_s": 4.1, "lifetime_ps": 54, "percent_of_heat": 1.1}, {"branch": 2, "at": "q = (1/21, 0, 0)", "equivalent_wavevectors": 6, "frequency_cm-1": 13, "speed_km_per_s": 2.5, "lifetime_ps": 100, "percent_of_heat": 1.1}, {"branch": 3, "at": "q = (0, 0, 1/5)", "equivalent_wavevectors": 2, "frequency_cm-1": 9, "speed_km_per_s": 2.3, "lifetime_ps": 360, "percent_of_heat": 0.8}, {"branch": 2, "at": "q = (1/21, 0, 1/5)", "equivalent_wavevectors": 6, "frequency_cm-1": 14, "speed_km_per_s": 2.5, "lifetime_ps": 86, "percent_of_heat": 0.7}, {"branch": 2, "at": "q = (0, 1/21, 1/5)", "equivalent_wavevectors": 6, "frequency_cm-1": 13, "speed_km_per_s": 2.4, "lifetime_ps": 86, "percent_of_heat": 0.6}, {"branch": 3, "at": "q = (0, 1/21, 2/5)", "equivalent_wavevectors": 6, "frequency_cm-1": 24, "speed_km_per_s": 3.7, "lifetime_ps": 43, "percent_of_heat": 0.6}], "heat_capacity_weighted_anharmonic_linewidth_percent_of_frequency": 1.3, "cubic_forces_at_classical_thermal_displacements_percent_of_harmonic": 19, "four_phonon_percent_of_heat_carrying_phonons_scattering": 9, "tunnelling_percent_of_conductivity": 1}, "structure": {"cell": {"a": 3.658, "c": 18.377}, "sites": [["Ni", "3a", 0, 0, 0], ["Br", "6c", 0, 0, 0.2554]], "relaxed_in": "r²SCAN+U+rVV10 (U = 2.4 eV on Ni)", "starting_structure": "a measured one from the Crystallography Open Database"}, "ground_state": {"method": "r²SCAN+U+rVV10", "program": "dft", "energy_above_hull_meV_per_atom": 0, "magnetic_order": "antiferromagnetic"}, "notes_on_the_results": {"notes": ["The conductivity would be 13% higher without four-phonon scattering, and 6% lower in the relaxation-time approximation.", "Our own correction for the longest sound waves, which phono3py's mesh samples poorly, gives 3% of the conductivity.", "By the fitted force constants, the lowest optical mode at Γ is 106 cm⁻¹, moving the atoms mostly perpendicular to c, with 100% of its kinetic energy on Br; and the lowest mode of the waves that double the cell, at q = (0, 0, 3/2), is 20 cm⁻¹, moving the atoms mostly perpendicular to c, with 72% of its kinetic energy on Br and 28% on Ni. Under 40 cm⁻¹ the fit can be off by tens of cm⁻¹, and can hide a weak instability. A mode can be low because its atoms are heavy, so these shares needn't show which atom is held most loosely.", "A separate calculation of its harmonic spectrum, by frozen waves, found no imaginary mode at its own wavevectors."]}, "run_times": {"this_property": ["Drawing of randomly displaced supercells: 1 s on 4 vCPUs (AMD EPYC).", "r²SCAN+U+rVV10 single point, 86 runs (spin-polarised): from 10 s (18 atoms, 4 k-points) to 29 s (30 atoms, 4 k-points) on 4 vCPUs (AMD EPYC), summing to 28 min.", "r²SCAN+U+rVV10 single point, 10 runs (spin-polarised): from 8 s (18 atoms, 18 k-points) to 18 s (30 atoms, 12 k-points) on 16 vCPUs (AMD EPYC), summing to 1.9 min.", "PBEsol+U single point (6 atoms, 100 k-points, spin-polarised): 7 s on 4 vCPUs (AMD EPYC).", "PBEsol+U relaxation, 2 runs (6 atoms, spin-polarised): 11 s (256 k-points, 2 steps) and 12 s (100 k-points, 7 steps) on 4 vCPUs (AMD EPYC).", "PBEsol+U single point with band energies, 3 runs (6 atoms, 256 k-points, spin-polarised): from 11 s (bands at 26 k-points) to 13 s (bands at 47 k-points) on 4 vCPUs (AMD EPYC), summing to 36 s.", "PBEsol+U DFPT permittivity and Born charges with their ground state (6 atoms, 121 k-points, further k-points of its own for the field's response, spin-polarised): 17 s on 16 vCPUs (AMD EPYC).", "phono3py and FourPhonon, phonon Boltzmann transport with three-phonon scattering and randomly sampled four-phonon processes, after a fit of force constants to given forces (3 atoms, 6,615 three-phonon q-points): 4.9 min on 16 vCPUs (Intel Xeon).", "Together these used 3.8 vCPU-hours."]}}